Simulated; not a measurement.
{"material": "amorphous Y₀.₈La₀.₂O₁.₅ on 4H-SiC", "family": "amorphous insulators on GaN and silicon carbide", "design": {"channel": "4H-SiC", "host": "Y", "guest": "La", "share": 0.2, "nitrogen": 0}, "what": "one cell of amorphous Y₀.₈La₀.₂O₁.₅", "formula": "La8Y32O60", "method": "Quenched from the melt with the learned potential PET-MAD, which also gave the vibrations, and relaxed with its cell in r²SCAN (our DFT code). The gap with vibrations is from one snapshot, so its difference from the gap at rest is noisy. A gap is at Γ. It passes over one filled level for every 20 anions, and up to as many empty ones that are spread over fewer than ten atoms. The optical permittivity is from r²SCAN in VASP.", "check_against_measurements": {"summary": "Barriers for holes were compared with 18 photoemission values from three groups, mostly of simple oxides on GaN. A change of insulator within one group's values was 0.63 eV off, against 1.03 eV for predicting no change, but among the metal oxides alone it was hardly better than predicting no change. Barriers for electrons failed the same check (1.6 eV off, no better than no change), and oxynitrides, the interface's own dipole and the other properties are unchecked.", "properties": {"barrier for holes": {"bar": "missed, with an error in a change of 0.63 eV, where 0.5 was allowed and predicting no change gives 1.03", "least_change_taken_as_resolved": "0.65 eV"}}, "failed": {"barrier for electrons": "an error in a change of 1.63 eV, against a bar of 0.50 and 1.60 for predicting no change"}}, "known_limit": "Against 12 measured cases on GaN and SiC, ten of this method's conduction edges were within about 0.8 eV, as often high as low. MgO's was about 3 eV too low, and that of an oxide of Al and Ti 1.5 eV too high. So a change in the barrier for electrons between insulators was no better than predicting none.", "caveats": ["By our own rule, a cell is partly crystallised if its cations' strongest Bragg peak is over half a perfect crystal's. Glassy ones have 0.15 to 0.4 of it, and some lie between.", "The hybrid's gaps of these glasses can miss those of real films by about 2 eV either way. Silica's is 9.9 eV against a measured 8.9 (Afanas'ev and Stesmans, 2000), and MgO's barriers on GaN are 2.3 eV for holes and 0.1 for electrons, against a measured 1.2 and 2.8 (Supardan and colleagues, 2019)."], "quench_ps": 13.8, "partly_crystallised": true, "density_g_cm3": 5.139, "optical_permittivity_zz": 3.83, "gap_ev": {"r2scan": 3.854, "hse06": 4.822, "dielectric_dependent_pbe0": 5.651, "dielectric_dependent_pbe0_with_vibrations": 5.512}, "cations": {"La": {"anions_around": 6.25, "median_bond_angstrom": 2.475}, "Y": {"anions_around": 5.969, "median_bond_angstrom": 2.28}}, "largest_force_left_ev_angstrom": 0.052, "structure_from_learned_potential": {"lattice_angstrom": [[11.681, 0.0, 0.0], [0.0, 11.681, 0.0], [0.0, 0.0, 11.681]], "sites_fractional": [["Y", 0.8005, 0.5791, 0.2153], ["Y", 0.1301, 0.0692, 0.1402], ["O", 0.4131, 0.6773, 0.4683], ["La", 0.7506, 0.5901, 0.9553], ["La", 0.8152, 0.2694, 0.6248], ["O", 0.6248, 0.6372, 0.1493], ["Y", 0.4751, 0.266, 0.6447], ["La", 0.3437, 0.827, 0.3524], ["O", 0.7903, 0.4249, 0.3257], ["O", 0.7925, 0.5779, 0.7716], ["Y", 0.193, 0.7954, 0.8075], ["O", 0.3562, 0.8911, 0.8057], ["Y", 0.0692, 0.5479, 0.0019], ["Y", 0.971, 0.8304, 0.9936], ["O", 0.4294, 0.4026, 0.5203], ["O", 0.3343, 0.6712, 0.2187], ["O", 0.1066, 0.9278, 0.684], ["Y", 0.1768, 0.5746, 0.2861], ["O", 0.134, 0.2006, 0.9989], ["O", 0.7133, 0.3944, 0.9552], ["Y", 0.1104, 0.3313, 0.5516], ["Y", 0.6392, 0.3253, 0.3855], ["Y", 0.9901, 0.7817, 0.2696], ["O", 0.9734, 0.8885, 0.4298], ["O", 0.161, 0.669, 0.6627], ["O", 0.2988, 0.6762, 0.9284], ["O", 0.6869, 0.4639, 0.5351], ["O", 0.4428, 0.4248, 0.0148], ["Y", 0.1528, 0.3063, 0.8327], ["O", 0.2712, 0.1899, 0.2136], ["Y", 0.9771, 0.0507, 0.7486], ["O", 0.9715, 0.5861, 0.3168], ["La", 0.7731, 0.8243, 0.5196], ["O", 0.3835, 0.1023, 0.6704], ["La", 0.9377, 0.3121, 0.2606], ["Y", 0.6186, 0.0576, 0.4106], ["Y", 0.2644, 0.7908, 0.082], ["Y", 0.8635, 0.5405, 0.4738], ["O", 0.8897, 0.9411, 0.8719], ["Y", 0.0956, 0.7973, 0.5397], ["O", 0.2368, 0.2121, 0.4779], ["O", 0.1052, 0.6882, 0.1313], ["Y", 0.9149, 0.069, 0.4236], ["Y", 0.2294, 0.0645, 0.591], ["Y", 0.4191, 0.0775, 0.1968], ["Y", 0.5767, 0.5908, 0.4357], ["O", 0.565, 0.1475, 0.8195], ["O", 0.7627, 0.1765, 0.3365], ["O", 0.4217, 0.6274, 0.7158], ["O", 0.8588, 0.1975, 0.8074], ["O", 0.4448, 0.1605, 0.0347], ["O", 0.5975, 0.8549, 0.7938], ["O", 0.2805, 0.8968, 0.5224], ["O", 0.2705, 0.9481, 0.1945], ["O", 0.1484, 0.8921, 0.9668], ["O", 0.5264, 0.4555, 0.3067], ["O", 0.3384, 0.2648, 0.8577], ["Y", 0.3062, 0.5506, 0.5775], ["La", 0.7011, 0.0007, 0.8498], ["O", 0.1972, 0.4607, 0.4384], ["O", 0.288, 0.4333, 0.2101], ["Y", 0.6149, 0.5563, 0.7079], ["O", 0.6245, 0.6992, 0.585], ["O", 0.8604, 0.2209, 0.1037], ["O", 0.8509, 0.7343, 0.1178], ["O", 0.2277, 0.4254, 0.6997], ["Y", 0.2952, 0.3023, 0.0621], ["Y", 0.5543, 0.302, 0.929], ["O", 0.1041, 0.1857, 0.6907], ["O", 0.7642, 0.9479, 0.3437], ["O", 0.6873, 0.9567, 0.0488], ["O", 0.001, 0.4314, 0.8582], ["O", 0.9885, 0.9323, 0.1511], ["O", 0.6314, 0.2172, 0.5465], ["O", 0.607, 0.9365, 0.5447], ["O", 0.0236, 0.6846, 0.8815], ["O", 0.496, 0.1933, 0.3319], ["O", 0.5186, 0.9381, 0.2893], ["Y", 0.3388, 0.3208, 0.3616], ["Y", 0.6163, 0.829, 0.1638], ["O", 0.5219, 0.3982, 0.7685], ["O", 0.9156, 0.4706, 0.0894], ["O", 0.8588, 0.0565, 0.6053], ["O", 0.1557, 0.7418, 0.3693], ["Y", 0.3935, 0.0818, 0.857], ["O", 0.7438, 0.6717, 0.3778], ["Y", 0.4553, 0.5392, 0.1599], ["Y", 0.3612, 0.4968, 0.852], ["Y", 0.4724, 0.7604, 0.8935], ["La", 0.4694, 0.8321, 0.6268], ["O", 0.928, 0.6904, 0.5734], ["O", 0.9548, 0.2517, 0.4712], ["O", 0.5739, 0.6058, 0.8927], ["O", 0.9518, 0.4368, 0.6037], ["La", 0.8179, 0.0471, 0.1676], ["O", 0.4602, 0.8289, 0.0642], ["O", 0.2118, 0.4419, 0.9605], ["Y", 0.8787, 0.3192, 0.9524], ["Y", 0.9822, 0.5788, 0.7254], ["O", 0.007, 0.1281, 0.2684]]}, "structure_after_r2scan": {"lattice_angstrom": [[11.426, -0.08, 0.209], [-0.08, 11.533, -0.131], [0.209, -0.131, 12.062]], "sites_fractional": [["Y", 0.8031, 0.579, 0.2177], ["Y", 0.134, 0.0649, 0.1346], ["O", 0.4093, 0.6822, 0.4711], ["La", 0.7391, 0.5819, 0.9599], ["La", 0.7998, 0.269, 0.6299], ["O", 0.6268, 0.6263, 0.1463], ["Y", 0.4473, 0.2798, 0.6365], ["La", 0.3479, 0.8305, 0.3514], ["O", 0.7884, 0.4257, 0.324], ["O", 0.7889, 0.5802, 0.7783], ["Y", 0.1834, 0.7992, 0.8136], ["O", 0.3535, 0.89, 0.8061], ["Y", 0.0725, 0.5532, 0.9982], ["Y", 0.964, 0.835, 0.0009], ["O", 0.4429, 0.4241, 0.5147], ["O", 0.34, 0.675, 0.2191], ["O", 0.1065, 0.929, 0.6868], ["Y", 0.1753, 0.5758, 0.2892], ["O", 0.1474, 0.1905, 0.9885], ["O", 0.7123, 0.3856, 0.958], ["Y", 0.1101, 0.3332, 0.5545], ["Y", 0.6371, 0.3254, 0.3893], ["Y", 0.9919, 0.7877, 0.2762], ["O", 0.9807, 0.8944, 0.4366], ["O", 0.1584, 0.671, 0.6663], ["O", 0.2882, 0.6756, 0.9265], ["O", 0.6949, 0.4613, 0.5368], ["O", 0.4454, 0.4214, 0.0148], ["Y", 0.1585, 0.3056, 0.8308], ["O", 0.2715, 0.1928, 0.2125], ["Y", 0.9694, 0.0536, 0.7428], ["O", 0.9752, 0.5838, 0.315], ["La", 0.7704, 0.8253, 0.5174], ["O", 0.3768, 0.1029, 0.6771], ["La", 0.9409, 0.3134, 0.2604], ["Y", 0.6139, 0.057, 0.4078], ["Y", 0.267, 0.7882, 0.0826], ["Y", 0.8677, 0.5365, 0.4736], ["O", 0.899, 0.9425, 0.8733], ["Y", 0.0964, 0.798, 0.543], ["O", 0.2621, 0.223, 0.494], ["O", 0.1052, 0.6869, 0.1363], ["Y", 0.9176, 0.0735, 0.4241], ["Y", 0.2293, 0.0662, 0.5913], ["Y", 0.4227, 0.0804, 0.1908], ["Y", 0.5697, 0.5836, 0.4414], ["O", 0.5642, 0.1296, 0.8278], ["O", 0.7627, 0.18, 0.336], ["O", 0.4212, 0.6287, 0.7174], ["O", 0.8476, 0.1967, 0.8079], ["O", 0.4373, 0.1591, 0.0299], ["O", 0.6053, 0.8454, 0.7867], ["O", 0.282, 0.8993, 0.5208], ["O", 0.2742, 0.9475, 0.1941], ["O", 0.1504, 0.8954, 0.9779], ["O", 0.5189, 0.4493, 0.3036], ["O", 0.3497, 0.273, 0.8524], ["Y", 0.3047, 0.5558, 0.5824], ["La", 0.7021, 0.9948, 0.862], ["O", 0.1978, 0.4636, 0.4406], ["O", 0.2819, 0.4329, 0.2094], ["Y", 0.6187, 0.5593, 0.7052], ["O", 0.6227, 0.6952, 0.5821], ["O", 0.8756, 0.2169, 0.1021], ["O", 0.8401, 0.7419, 0.1247], ["O", 0.246, 0.4145, 0.6957], ["Y", 0.294, 0.3019, 0.0607], ["Y", 0.552, 0.2958, 0.9168], ["O", 0.1002, 0.1891, 0.6879], ["O", 0.7733, 0.9512, 0.3516], ["O", 0.6962, 0.9542, 0.0519], ["O", 0.0047, 0.4317, 0.8569], ["O", 0.9893, 0.9312, 0.1584], ["O", 0.6162, 0.2174, 0.5431], ["O", 0.5945, 0.9303, 0.529], ["O", 0.018, 0.6893, 0.8865], ["O", 0.4955, 0.1935, 0.3276], ["O", 0.5257, 0.9404, 0.2763], ["Y", 0.343, 0.3281, 0.356], ["Y", 0.6188, 0.821, 0.1543], ["O", 0.5343, 0.3917, 0.758], ["O", 0.9139, 0.4742, 0.0841], ["O", 0.8541, 0.0614, 0.6027], ["O", 0.1555, 0.7462, 0.371], ["Y", 0.3838, 0.0807, 0.8561], ["O", 0.7455, 0.6682, 0.3799], ["Y", 0.4557, 0.5336, 0.1601], ["Y", 0.3703, 0.4963, 0.8553], ["Y", 0.4693, 0.7594, 0.8846], ["La", 0.4627, 0.8309, 0.6271], ["O", 0.9261, 0.6899, 0.5744], ["O", 0.956, 0.2589, 0.4691], ["O", 0.5596, 0.5959, 0.8911], ["O", 0.9508, 0.4386, 0.6097], ["La", 0.8173, 0.0488, 0.1765], ["O", 0.4667, 0.8213, 0.0535], ["O", 0.2133, 0.4388, 0.9591], ["Y", 0.8812, 0.3157, 0.9548], ["Y", 0.9751, 0.5817, 0.7286], ["O", 0.0106, 0.1288, 0.2689]]}, "run_times": ["r²SCAN and HSE06 on the channel's crystal in our DFT code (8 atoms): 8 s on 16 vCPUs (Intel Xeon).", "melt, quench and vibrations of the glass with PET-MAD, 6 runs (100 atoms): 1,432 to 2,539 s each on 4 vCPUs (AMD EPYC).", "r²SCAN relaxation of the glass in our DFT code, 6 runs (100 atoms): 116 to 353 s each on 16 vCPUs (AMD EPYC, Intel Xeon).", "levels of the glass in our DFT code, once with HSE06 and twice with dielectric-dependent PBE0, 6 runs (100 atoms): 245 to 661 s each on 16 vCPUs (AMD EPYC, Intel Xeon).", "melt and quench of the insulator on the channel with PET-MAD, 10 runs (270 atoms): 729 to 1,856 s each on 16 vCPUs (AMD EPYC, Intel Xeon).", "r²SCAN relaxation of the stack in our DFT code, 10 runs (366 atoms): 270 to 1,092 s each on 16 vCPUs (Intel Xeon)."]}